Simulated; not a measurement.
{"material": "amorphous SiO₂/largely crystalline HfO₂ with an oxide layer of 75% B and 25% Ti", "family": "dipole layers between amorphous silica and largely crystalline hafnia", "design": {"dopant": "B", "codopant": "Ti", "share": 25}, "added_cations_1e14_per_cm2": {"B": 5.44, "Ti": 1.81}, "method": "Learned potentials made this structure. NEP89 quenched the two films, and PET-MAD relaxed them, and then, with every mass set to 25 u, melted the middle of the stack at 5000 K, held it at 3200 K for 4.5 ps, cooled it to 1400 K in 9 ps and then to 100 K, and relaxed it. r²SCAN at 500 eV (PAW, Γ point, dipole correction) then relaxed it for up to 12 steps, towards 0.12 eV/Å. Atoms tagged 0 stayed where the potentials put them, and those tagged 2 moved as one body. The undoped stacks' and crystalline oxides' values were calculated beforehand in the DFT code, with the same PAW files. A threshold shift is the vacuum step of a blank, which is the same stack with a layer of HfO₂, less this stack's.", "check_against_measurements": "This method missed its check: for six elements, differences between mean shifts were 0.32 V off, where 0.25 was allowed and predicting no change gives 0.44. That supports a large change's direction, and not its size. The other quantities are unchecked. No measured shift was compared for B. Measured with Ti alone, in other stacks: about +0.25 V for 1 nm of its oxide (Maeng et al., Applied Physics Letters 96, 082905, 2010).", "limits": "There is no silicon channel, gate metal or fixed charge, and the layer was put at the interface by hand. The potentials have no explicit long-range electrostatics. PET-MAD's energies favour large dipoles more than r²SCAN's do, so it probably exaggerates differences between layers. The slab's free faces can set its gap. The melt's height is fixed by an assumed volume for each oxide, which the added thickness mostly repeats.", "note": "This is one small glass. Its step scatters from glass to glass by 0.6 to 1.2 V, depending on the layer, so only the mean of many is a prediction. A state's shares are as the DFT code divides it among the atoms, and another division would give other shares.", "zero_of_the_shifts": "The blank only adds HfO₂ to HfO₂, which should shift nothing, yet its vacuum step lies 0.26 ± 0.05 V from that of the stack with no layer, for an unknown cause. So the zero of these shifts is unsure by about that much, and those from the blank were mostly more negative than the measured ones. This layer's mean shift is negative from the blank and positive from the stack with no layer, so the calculation doesn't show which way it moves a threshold.", "threshold_shift_of_all_cells_V": {"mean": -0.088, "standard_error": 0.072, "cells": 128, "mean_from_the_stack_with_no_layer": 0.177}, "r2SCAN": {"vacuum_step_hafnia_less_silica_eV": -1.433, "slab_gap_eV": 3.945, "highest_filled_state_shares": {"O": 0.94, "Si": 0.0, "Hf": 0.02, "B": 0.03, "Ti": 0.0}, "lowest_empty_state_shares": {"O": 0.21, "Si": 0.0, "Hf": 0.02, "B": 0.02, "Ti": 0.74}, "threshold_shift_V": -0.357, "largest_force_left_eV_per_angstrom": 0.052, "dopants": {"B": {"effective_coordination_number": 2.97, "oxygen_bond_angstrom": 1.369, "share_of_its_oxygens_on_Si": 0.0, "share_of_its_oxygens_on_Hf": 0.46}, "Ti": {"effective_coordination_number": 4.02, "oxygen_bond_angstrom": 1.838, "share_of_its_oxygens_on_Si": 0.0, "share_of_its_oxygens_on_Hf": 0.43}}, "Si_O_Si_bridges": 48, "oxygens_on_one_Si": 0, "O_O_bonds": 0}, "structure_from_the_learned_potentials": {"cell_angstrom": [10.5, 10.5, 29.0], "elements": "O O Si O Si O Si O O O O Si O Si O O Si O O O O O O Si O O O O Si O O O Si Si Si O O Si O O Si O Si O O Si Si O O Si O Si Si O Si Si O O O O O O O O O O O Si O O Si Si Hf O O Hf O Hf Hf O O O O O O Hf O Hf O O O O O Hf Hf O Hf Hf O O Hf Hf O O Hf Hf Hf O O Hf O Hf O O O O O O Hf Hf O O O Hf O Hf O O O O O O O O O O O O Hf O O O Hf Hf O O B B O B B O Ti O O O O Ti O O O O O B B", "tags": "111000110001001010101111110011110111101001001100010100001011100110110101222222112212222211212222122111211211212111222212121211211121111121121121111111111111111111111", "positions_angstrom": [[7.088, 2.689, 10.515], [3.49, 5.567, 10.051], [0.592, 6.219, 11.011], [10.055, 2.446, 9.114], [4.059, 4.326, 6.164], [10.076, 6.903, 7.955], [3.411, 6.166, 11.548], [8.01, 1.356, 12.594], [9.13, 8.247, 6.077], [6.52, 6.773, 7.918], [8.006, 0.011, 6.009], [4.393, 8.828, 10.746], [5.602, 4.932, 6.098], [1.937, 6.441, 5.856], [1.166, 7.296, 9.911], [5.473, 0.71, 6.746], [6.336, 5.427, 12.038], [7.048, 4.171, 8.15], [7.252, 6.738, 12.345], [9.766, 10.467, 7.862], [8.895, 0.419, 10.318], [5.614, 8.044, 10.074], [3.602, 9.511, 9.497], [3.092, 0.553, 9.463], [4.851, 3.457, 9.474], [9.83, 6.906, 11.748], [3.003, 5.303, 5.318], [2.064, 6.485, 7.481], [9.015, 0.125, 11.904], [6.906, 4.034, 12.728], [2.084, 3.403, 9.459], [9.323, 10.349, 14.245], [3.913, 1.186, 6.59], [8.38, 7.62, 11.528], [6.4, 3.848, 9.592], [4.819, 9.904, 11.884], [1.86, 5.863, 12.011], [9.46, 9.825, 6.372], [6.508, 5.223, 10.44], [7.665, 1.368, 8.203], [1.809, 9.397, 6.113], [8.096, 7.714, 9.917], [6.841, 5.403, 7.095], [6.835, 9.361, 8.122], [8.403, 9.135, 12.11], [0.574, 3.32, 10.058], [6.793, 7.977, 8.977], [0.389, 10.054, 5.588], [3.007, 0.001, 5.881], [4.258, 0.928, 11.998], [3.948, 2.685, 5.872], [3.457, 4.21, 9.189], [1.074, 7.456, 8.316], [0.328, 6.162, 5.551], [9.141, 1.09, 8.878], [9.542, 6.713, 6.429], [2.7, 1.041, 12.522], [3.537, 4.511, 7.644], [4.093, 1.35, 10.44], [5.414, 1.913, 12.574], [0.065, 4.845, 10.295], [3.166, 1.264, 8.036], [1.465, 8.93, 7.676], [0.722, 2.614, 11.514], [3.492, 7.768, 11.539], [2.218, 7.992, 5.351], [0.11, 0.21, 12.222], [6.866, 2.501, 12.118], [8.254, 5.712, 6.316], [1.616, 0.59, 10.129], [6.946, 0.243, 7.252], [1.318, 1.106, 11.66], [9.827, 8.784, 23.245], [2.824, 2.286, 21.676], [8.073, 4.69, 23.672], [8.076, 0.876, 22.156], [9.822, 2.288, 21.673], [4.575, 0.876, 22.16], [4.546, 5.12, 18.504], [8.115, 1.183, 20.108], [2.824, 7.534, 21.66], [1.076, 9.928, 23.677], [2.506, 1.878, 15.322], [8.079, 9.932, 23.678], [9.826, 5.007, 21.857], [6.326, 8.785, 23.249], [6.324, 10.261, 21.867], [1.077, 6.122, 22.14], [7.958, 8.888, 19.535], [6.1, 3.836, 18.01], [4.572, 9.932, 23.682], [1.057, 8.885, 19.738], [9.831, 7.534, 21.657], [2.826, 3.54, 23.258], [6.325, 3.543, 23.253], [8.073, 2.246, 23.629], [2.787, 2.547, 19.538], [9.824, 3.54, 23.255], [9.827, 10.261, 21.861], [6.448, 0.919, 18.218], [4.672, 10.42, 17.928], [7.839, 4.95, 18.152], [4.577, 2.244, 23.633], [6.262, 6.377, 18.032], [6.403, 7.598, 19.602], [1.076, 0.875, 22.155], [9.808, 2.702, 19.617], [0.953, 6.363, 19.962], [1.075, 7.486, 23.615], [9.859, 7.77, 19.498], [1.076, 4.684, 23.673], [1.163, 5.133, 18.343], [4.531, 3.697, 19.959], [4.89, 8.854, 19.322], [6.326, 5.008, 21.852], [8.078, 7.492, 23.611], [6.321, 2.287, 21.673], [2.827, 5.004, 21.859], [2.922, 7.968, 19.493], [8.076, 6.125, 22.138], [1.13, 3.711, 19.838], [4.577, 4.689, 23.674], [9.8, 4.238, 18.242], [2.825, 8.783, 23.248], [1.156, 1.142, 20.031], [8.251, 0.067, 18.414], [1.071, 2.241, 23.63], [4.591, 6.428, 20.066], [8.024, 4.702, 16.184], [8.193, 6.348, 19.882], [6.327, 7.537, 21.659], [6.401, 10.24, 14.372], [2.029, 1.709, 17.702], [2.83, 9.571, 18.15], [9.749, 3.781, 14.868], [5.263, 9.41, 16.301], [4.579, 7.491, 23.611], [9.824, 9.221, 17.94], [6.211, 2.46, 19.561], [2.825, 10.259, 21.864], [9.813, 1.331, 18.164], [4.406, 1.146, 19.811], [4.576, 6.123, 22.138], [1.001, 10.443, 18.284], [0.861, 10.23, 16.213], [8.199, 10.406, 16.381], [0.246, 4.206, 15.659], [5.274, 10.075, 15.118], [7.739, 2.542, 15.163], [10.299, 6.67, 16.355], [1.873, 2.281, 16.446], [4.139, 0.251, 14.639], [9.853, 9.494, 15.801], [10.108, 6.684, 17.733], [2.866, 6.55, 18.117], [4.728, 5.615, 12.377], [7.926, 3.608, 19.71], [7.842, 0.746, 14.747], [9.966, 7.64, 15.52], [4.372, 1.432, 16.661], [2.916, 4.052, 18.046], [1.028, 3.351, 16.375], [0.551, 5.524, 16.017], [8.447, 3.689, 15.397], [3.678, 1.19, 15.527]]}, "structure_after_r2SCAN": {"cell_angstrom": [10.5, 10.5, 29.0], "elements": "O O Si O Si O Si O O O O Si O Si O O Si O O O O O O Si O O O O Si O O O Si Si Si O O Si O O Si O Si O O Si Si O O Si O Si Si O Si Si O O O O O O O O O O O Si O O Si Si Hf O O Hf O Hf Hf O O O O O O Hf O Hf O O O O O Hf Hf O Hf Hf O O Hf Hf O O Hf Hf Hf O O Hf O Hf O O O O O O Hf Hf O O O Hf O Hf O O O O O O O O O O O O Hf O O O Hf Hf O O B B O B B O Ti O O O O Ti O O O O O B B", "tags": "111000110001001010101111110011110111101001001100010100001011100110110101222222112212222211212222122111211211212111222212121211211121111121121121111111111111111111111", "positions_angstrom": [[7.052, 2.659, 10.541], [3.5, 5.551, 10.049], [0.592, 6.22, 11.011], [10.055, 2.446, 9.114], [4.059, 4.326, 6.164], [10.076, 6.903, 7.955], [3.414, 6.153, 11.545], [7.936, 1.307, 12.636], [9.13, 8.247, 6.077], [6.52, 6.773, 7.918], [8.006, 0.011, 6.009], [4.381, 8.836, 10.748], [5.602, 4.932, 6.098], [1.937, 6.441, 5.856], [1.167, 7.298, 9.911], [5.473, 0.71, 6.746], [6.332, 5.405, 12.046], [7.048, 4.171, 8.15], [7.255, 6.716, 12.345], [9.766, 10.467, 7.862], [8.891, 0.421, 10.321], [5.615, 8.073, 10.077], [3.587, 9.53, 9.508], [3.041, 0.559, 9.473], [4.85, 3.428, 9.455], [9.832, 6.912, 11.751], [3.003, 5.303, 5.318], [2.064, 6.485, 7.481], [8.95, 0.142, 11.907], [6.884, 4.009, 12.748], [2.082, 3.392, 9.456], [9.164, 10.252, 14.556], [3.913, 1.186, 6.59], [8.376, 7.616, 11.538], [6.397, 3.826, 9.594], [4.767, 9.921, 11.9], [1.86, 5.858, 12.005], [9.46, 9.825, 6.372], [6.501, 5.196, 10.449], [7.665, 1.368, 8.203], [1.809, 9.397, 6.113], [8.092, 7.719, 9.928], [6.841, 5.403, 7.095], [6.835, 9.361, 8.122], [8.39, 9.134, 12.137], [0.573, 3.322, 10.059], [6.793, 7.977, 8.977], [0.389, 10.054, 5.588], [3.007, 0.001, 5.881], [4.198, 0.941, 12.009], [3.948, 2.685, 5.872], [3.46, 4.195, 9.188], [1.074, 7.456, 8.316], [0.328, 6.162, 5.551], [9.141, 1.09, 8.878], [9.542, 6.713, 6.429], [2.652, 1.024, 12.576], [3.537, 4.511, 7.644], [4.012, 1.378, 10.465], [5.358, 1.909, 12.597], [0.068, 4.848, 10.289], [3.166, 1.264, 8.036], [1.465, 8.93, 7.676], [0.713, 2.617, 11.518], [3.499, 7.753, 11.528], [2.218, 7.992, 5.351], [0.019, 0.269, 12.333], [6.824, 2.473, 12.148], [8.254, 5.712, 6.316], [1.572, 0.561, 10.18], [6.946, 0.243, 7.252], [1.262, 1.097, 11.711], [9.541, 8.728, 23.691], [2.538, 2.231, 22.122], [7.786, 4.635, 24.118], [7.79, 0.821, 22.603], [9.536, 2.233, 22.12], [4.288, 0.821, 22.606], [4.267, 5.049, 18.951], [7.839, 1.101, 20.534], [2.538, 7.479, 22.106], [0.789, 9.873, 24.123], [2.256, 1.942, 15.783], [7.792, 9.877, 24.124], [9.54, 4.951, 22.303], [6.04, 8.73, 23.695], [6.038, 10.206, 22.314], [0.791, 6.066, 22.586], [7.659, 8.83, 19.901], [5.811, 3.755, 18.455], [4.286, 9.876, 24.129], [0.766, 8.832, 20.178], [9.544, 7.479, 22.103], [2.54, 3.484, 23.704], [6.039, 3.487, 23.699], [7.787, 2.191, 24.075], [2.506, 2.487, 19.983], [9.538, 3.485, 23.702], [9.541, 10.205, 22.308], [6.164, 0.843, 18.655], [4.393, 10.353, 18.341], [7.552, 4.868, 18.586], [4.291, 2.189, 24.079], [5.992, 6.303, 18.474], [6.126, 7.529, 20.046], [0.789, 0.82, 22.602], [9.525, 2.644, 20.074], [0.661, 6.315, 20.413], [0.789, 7.43, 24.062], [9.566, 7.729, 19.936], [0.79, 4.629, 24.12], [0.876, 5.075, 18.809], [4.25, 3.64, 20.406], [4.619, 8.785, 19.732], [6.039, 4.952, 22.298], [7.792, 7.437, 24.057], [6.034, 2.232, 22.119], [2.541, 4.949, 22.306], [2.639, 7.913, 19.934], [7.79, 6.07, 22.584], [0.857, 3.653, 20.298], [4.291, 4.633, 24.12], [9.518, 4.193, 18.731], [2.539, 8.728, 23.694], [0.878, 1.08, 20.479], [7.976, 0.027, 18.79], [0.785, 2.186, 24.076], [4.308, 6.367, 20.507], [7.783, 4.515, 16.637], [7.906, 6.295, 20.336], [6.041, 7.482, 22.105], [6.181, 10.25, 14.704], [1.712, 1.679, 18.15], [2.548, 9.513, 18.586], [9.549, 3.868, 15.217], [5.013, 9.474, 16.656], [4.293, 7.436, 24.057], [9.556, 9.188, 18.359], [5.926, 2.384, 20.001], [2.539, 10.204, 22.31], [9.534, 1.29, 18.612], [4.125, 1.084, 20.258], [4.29, 6.068, 22.585], [0.724, 10.395, 18.728], [0.608, 10.241, 16.64], [8.017, 10.473, 16.71], [0.007, 4.224, 16.091], [5.057, 10.166, 15.483], [7.608, 2.498, 15.327], [10.047, 6.654, 16.818], [1.578, 2.28, 16.908], [3.964, 0.423, 15.048], [9.629, 9.482, 16.182], [9.801, 6.64, 18.184], [2.569, 6.506, 18.572], [4.725, 5.598, 12.38], [7.633, 3.542, 20.153], [7.694, 0.684, 14.999], [9.721, 7.615, 15.974], [4.058, 1.428, 17.179], [2.63, 3.998, 18.495], [0.696, 3.319, 16.838], [0.327, 5.52, 16.494], [8.258, 3.634, 15.728], [3.434, 1.262, 15.99]]}, "run_times": ["melt and quench of 2 cells with the learned potential PET-MAD, 64 runs (165 atoms): 2,406 to 5,073 s each on 4 vCPUs (AMD EPYC, Intel Xeon).", "r²SCAN relaxation, 128 runs (165 atoms): 118 to 1,093 s each on 16 vCPUs (AMD EPYC, Intel Xeon).", "HSE06 single point, 4 runs (165 atoms): 463 to 652 s each on 16 vCPUs (AMD EPYC, Intel Xeon)."]}